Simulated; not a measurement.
{"formula": "Ba3LaMn2O8", "space_group": "Amm2", "property": "band gap", "method": {"name": "HSE06, without phonons or spin–orbit coupling", "program": "dft", "known_error": "In our tests HSE06 and r²SCAN disagreed on which magnets are half-metals, as on Co₂MnSi and Co₂FeSi, and we have no test of one spin's gap against measurement."}, "notes": ["HSE06 exaggerates a metal's splitting of the spins, and can make a half-metal of one that really has no such gap, or no moments.", "The calculation keeps the crystal's symmetry, so it could miss a gap that needs orbitals or charges to order, or atoms to pair.", "The remaining notes are on the crystal's structure and ground state.", "r²SCAN+U can choose the wrong magnetic order, or give one to a crystal that really has none."], "caution": "The crystal's structure or ground state is in some doubt; see the notes after the results.", "structure": {"cell": {"a": 5.634, "b": 5.63, "c": 12.852}, "sites": [["Ba", "2a", 0, 0, 0], ["Ba", "2a", 0, 0, 0.2885], ["Ba", "2b", 0.5, 0, 0.4944], ["La", "2b", 0.5, 0, 0.7741], ["Mn", "2a", 0, 0, 0.6428], ["Mn", "2b", 0.5, 0, 0.1412], ["O", "2a", 0, 0, 0.4948], ["O", "2a", 0, 0, 0.7952], ["O", "2b", 0.5, 0, 0.2911], ["O", "2b", 0.5, 0, 0.9764], ["O", "8f", 0.2593, 0.2431, 0.6474]], "relaxed_in": "r²SCAN+U (U = 1.7 eV on Mn)", "starting_structure": "a guess, made by putting other elements into another crystal's structure, and relaxing or resizing it with learned potentials"}, "values": {"band_gap_eV": 0.0, "gap_of_one_spin_eV": 4.13, "sizes_of_the_largest_moments_within_atomic_spheres_μB": {"Mn": 3.12}}, "ground_state": {"method": "r²SCAN+U", "program": "dft", "energy_above_hull_meV_per_atom": 9, "band_gap_eV": 0.0, "magnetic_order": "ferromagnetic", "kind_of_order_is_decided_in_this_method": false}, "notes_on_the_results": {"notes": ["It is a half-metal in HSE06: the minority spin has a gap of 4.13 eV, with the Fermi level about 1.9 eV above the gap's lower edge.", "In r²SCAN+U it is a half-metal too.", "The remaining notes are on the crystal's structure and ground state.", "The magnetic order is undecided, since the lowest states are too close to rank with confidence.", "The crystal comes out as a metal with its U, which suits insulators: a U favours moments, and an order of charges or orbitals that would open a gap can be missed."]}, "run_times": {"this_property": ["HSE06 single point with band energies, 2 runs (14 atoms, 90 k-points, spin-polarised): 72 s (bands at 9 k-points) and 1.9 min (bands at 10 k-points) on 16 vCPUs (AMD EPYC).", "PBEsol+U single point, 2 runs (14 atoms, 3×3×3 k-mesh, spin-polarised): 11 to 13 s each on 4 vCPUs (AMD EPYC).", "PBEsol+U search for the lowest filling of the orbitals (14 atoms, 3×3×3 k-mesh, spin-polarised, light settings): 86 s on 4 vCPUs (AMD EPYC).", "Together these used 57 vCPU-minutes."]}}